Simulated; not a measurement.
{"formula": "YMnGaO5", "space_group": "Pbam", "property": "band gap and magnetic moments under pressure", "method": {"name": "r²SCAN+U (U = 1.7 eV on Mn), from cells of slightly less and more volume with the shape and atoms relaxed, at 0 K", "program": "dft", "known_error": "In our tests of r²SCAN on nine mostly stiff crystals without moments, the gap's dE/d ln V was on average 1.0 eV from the measured one and its dE/dP 7 meV per GPa, though a soft crystal's error per GPa can be many times that, and those tests say nothing of a magnet's slopes."}, "notes": ["The remaining notes are on the crystal's structure and ground state.", "In our tests on oxides, the gap in r²SCAN with a U missed measured ones by 0.5 eV on average, and was about as often too wide as too narrow.", "r²SCAN+U can choose the wrong magnetic order, or give one to a crystal that really has none."], "caution": "The crystal's structure or ground state is in some doubt; see the notes after the results.", "values": {"gap_slope_with_pressure_meV_per_GPa": 28.9, "gap_slope_with_log_volume_eV": -5.35, "least_direct_gap_slope_with_log_volume_eV": -5.17, "log_moment_slope_with_log_volume": 0.37, "hydrostatic_bulk_modulus_GPa": 185}, "structure": {"cell": {"a": 7.269, "b": 8.466, "c": 5.672}, "sites": [["Y", "4g", 0.1339, 0.3311, 0], ["Mn", "4e", 0, 0, 0.2516], ["Ga", "4h", 0.1081, 0.646, 0.5], ["O", "4f", 0, 0.5, 0.2719], ["O", "4g", 0.1604, 0.057, 0], ["O", "4h", 0.1508, 0.0697, 0.5], ["O", "8i", 0.106, 0.7948, 0.2438]], "relaxed_in": "r²SCAN+U (U = 1.7 eV on Mn)", "starting_structure": "a calculated one from the Materials Project"}, "ground_state": {"method": "r²SCAN+U", "program": "dft", "energy_above_hull_meV_per_atom": 0, "band_gap_eV": 2.31, "magnetic_order": "ferromagnetic", "kind_of_order_is_decided_in_this_method": false}, "notes_on_the_results": {"notes": ["With 2% less and more volume (steps of 0.02 in ln V), and the shape and atoms relaxed, in the same magnetic order, the pressure changes by +3.84 and −3.57 GPa, which is a bulk modulus of 185 GPa. Each 1% of volume changes a by 0.50%, b by 0.25% and c by 0.25%.", "The r²SCAN+U gap changes by +103 meV when squeezed and by −111 meV when stretched, so dE/d ln V is −5.35 eV and dE/dP is 28.9 meV per GPa.", "The least direct gap changes by +103 meV when squeezed and by −104 meV when stretched, so its dE/d ln V is −5.17 eV and its dE/dP is 27.9 meV per GPa.", "The integral of the spin density's size, which is 0.42 μB per atom, changes by −0.70% when squeezed and by +0.76% when stretched, so d ln m/d ln V is 0.37. The net moment doesn't change.", "The remaining notes are on the crystal's structure and ground state.", "The magnetic order is undecided, since the lowest states are too close to rank with confidence.", "The gap depends on the order: in r²SCAN+U and on the same k-points, another state, with opposed spins and no net moment, has a gap that is 0.26 eV wider."]}, "run_times": {"this_property": ["r²SCAN+U relaxation in a fixed cell, 6 runs (32 atoms, 120 k-points, spin-polarised): from 31 s (1 step) to 71 s (5 steps) on 16 vCPUs (AMD EPYC), summing to 5.0 min.", "r²SCAN+U single point with band energies, 3 runs (32 atoms, 120 k-points, spin-polarised): from 35 s (bands at 49 k-points) to 37 s (bands at 48 k-points) on 16 vCPUs (AMD EPYC), summing to 1.8 min.", "Together these used 1.8 vCPU-hours."]}}